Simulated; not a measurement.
{"formula": "TiAu", "space_group": "P4/nmm", "property": "relaxed structure and ground state", "method": {"name": "B3LYP", "program": "dft", "in_general": "The crystal is relaxed with density functional theory in a plane-wave PAW code, using B3LYP, a hybrid functional that was fitted to molecules, with a fifth of exact exchange, with spin. DFT starts from a learned potential's guess (PET-MAD or PET-OMat) where that lies near the starting structure, and from the starting structure too where the guess goes far. A few collinear magnetic orders are tried wherever a moment survives, and the relaxation keeps the starting symmetry unless such an order lowers it. All this is at 0 K, for perfectly ordered crystals, without zero-point energy, spin–orbit coupling, a Hubbard U or long-range dispersion forces. Here r²SCAN relaxes each crystal first and searches its magnetic orders. B3LYP then relaxes it again on a coarser k-mesh, and its energy is corrected to the usual mesh by the change that r²SCAN shows between the two. In HSE06, where we tested it, that leaves an error of about 2 meV per atom in an insulator, and up to 20 in a metal. Where both functionals give a crystal no moments and a gap of over 0.15 eV, and r²SCAN shows that the coarser mesh displaces its structure, that is corrected in the same way."}, "notes": ["B3LYP began from r²SCAN's result, and ran on a coarser k-mesh. Its energy is corrected to the usual mesh by the change that r²SCAN shows between the two, which in a metal leaves it uncertain by 5 to 20 meV per atom."], "structure": {"origin_choice": 2, "cell": {"a": 3.334, "c": 6.279}, "sites": [["Ti", "2c", 0.25, 0.25, 0.1321], ["Au", "2c", 0.25, 0.25, 0.6432]], "relaxed_in": "B3LYP", "starting_structure": "a calculated one from the Materials Project", "before_relaxation": {"space_group": "P4/nmm", "origin_choice": 2, "cell": {"a": 3.322, "c": 6.103}, "sites": [["Ti", "2c", 0.25, 0.25, 0.1355], ["Au", "2c", 0.25, 0.25, 0.6397]]}}, "values": {"volume_Å3_per_atom": 17.45, "density_g_per_cm3": 11.65, "band_gap_eV": 0.0, "magnetic_order": "none"}, "notes_on_the_results": {"notes": ["Relaxed TiAu: space group P4/nmm, 4 atoms in the primitive cell, 17.45 Å³ per atom, 11.65 g/cm³", "Neighbours: Ti has 6 Au (4 at 2.75, 1 at 3.07 and 1 at 3.21 Å) and 8 Ti (4 at 2.88 and 4 at 3.33 Å). Au has 6 Ti (4 at 2.75, 1 at 3.07 and 1 at 3.21 Å) and 4 Au at 2.97 Å.", "Formation energy: −0.428 eV per atom, from hcp Ti (space group P6_3/mmc) and fcc Au (space group Fm-3m).", "Magnetism: no moments. No lower state with moments came from a search in r²SCAN, or from a start with high spins in B3LYP.", "r²SCAN had relaxed the crystal to 16.83 Å³ per atom.", "Band gap (B3LYP): none, so it is a metal."]}, "run_times": {"this_calculation": ["r²SCAN single point, 6 runs (4 atoms): from 3 s (486 k-points, light settings) to 18 s (3,072 k-points) on 4 vCPUs, summing to 44 s.", "r²SCAN relaxation (4 atoms, 512 k-points, 7 steps): 6 s on 4 vCPUs (AMD EPYC).", "r²SCAN relaxation (4 atoms, 3,150 k-points, 6 steps): 10 s on 16 vCPUs (AMD EPYC).", "B3LYP single point, 3 runs (4 atoms, 432 k-points): from 79 s to 8.7 min (spin-polarised) on 16 vCPUs (Intel Xeon), summing to 13 min.", "B3LYP relaxation (4 atoms, 432 k-points, 6 steps): 3.1 min on 16 vCPUs (AMD EPYC).", "Together these used 4.4 vCPU-hours."]}}